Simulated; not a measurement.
{"formula": "Ba2Sb", "space_group": "I4/mmm", "property": "surface energy and work function", "of": {"face": "(1 0 1)", "termination": "half a plane of Ba, with Ba at 0.90 Å and Sb at 1.83 Å beneath it as cut"}, "method": {"name": "r²SCAN+rVV10 on a slab", "program": "dft", "known_error": "In our r²SCAN tests, work functions were 0.2 eV too low on average and up to 0.7 (37 faces of 16 crystals), and five elements' mean surface energies within 21% of measurement; compounds' are untested."}, "notes": ["Those differ slightly, which adds to the error of any difference between the runs, and can by itself fail a check.", "The surface stress is rough: in our test on one face of a metal, it went from 0.8 to 1.9 N/m with the mesh and the thickness.", "The cut leaves half of one plane on each side, and a face that ends in a whole plane can have very different values.", "The cut breaks 15.7 Ba–Ba (3.67 to 4.52 Å) and 11.8 Ba–Sb (3.63 to 3.78 Å) bonds per nm², for the two new faces together.", "The slab is bare and stoichiometric. A learned potential (PET-OMat) chose its cut and starting positions, from which r²SCAN+rVV10 relaxed it. A reconstruction may have been missed, and no other thickness was tried.", "The values leave out spin–orbit coupling."], "caution": "Some of these results are doubtful; see the notes after them.", "values": {"surface_energy_J_per_m2": 0.52, "work_function_eV": 2.37, "tensile_surface_stress_averaged_over_directions_N_per_m": 0.8, "outer_atoms_move_out_from_slab_middle_A": {"Ba": 1.07}}, "structure": {"cell": {"a": 5.195, "c": 18.937}, "sites": [["Ba", "4c", 0, 0.5, 0], ["Ba", "4e", 0, 0, 0.1803], ["Sb", "4e", 0, 0, 0.3661]], "relaxed_in": "r²SCAN+rVV10", "starting_structure": "a calculated one from the Materials Project", "slab": {"atoms": 36, "thickness_A": 15.0, "surface_cell": {"a": 5.19, "b": 19.64, "gamma": 90.0}}}, "ground_state": {"method": "r²SCAN+rVV10", "program": "dft", "energy_above_hull_meV_per_atom": 22, "magnetic_order": "none", "kind_of_order_is_decided_in_this_method": false}, "notes_on_the_results": {"notes": ["Relaxing moves Ba atoms by up to 2.6 Å, so the values are of a face that has rearranged, and may no longer end as it was cut.", "Another cut of this face gives 0.53 J/m², as the mean of its two sides.", "The remaining notes are on the crystal's structure and ground state.", "The magnetic order is undecided, since the lowest states are too close to rank with confidence."]}, "run_times": {"this_property": ["The learned potential PET-OMat, first guess at the structure, which DFT may not use (6 atoms): 13 s on 4 vCPUs (Intel Xeon).", "The learned potential PET-OMat, screening and relaxations of candidate slabs, 3 runs (at most 112 atoms): from 15 s (1 face) to 2.1 min (12 faces) on 16 vCPUs (Intel Xeon), summing to 2.8 min.", "r²SCAN+rVV10 relaxation in a fixed cell, 3 runs (cell with vacuum): from 12 s (12 atoms, 49 k-points, 4 steps) to 2.7 min (36 atoms, 14 k-points, 10 steps) on 16 vCPUs (AMD EPYC), summing to 4.1 min.", "r²SCAN+rVV10 single point, 7 runs: from 13 s (12 atoms, 121 k-points, cell with vacuum) to 1.9 min (24 atoms, 64 k-points, cell with vacuum) on 16 vCPUs (AMD EPYC), summing to 4.8 min.", "r²SCAN+rVV10 relaxation in a fixed cell (18 atoms, 28 k-points, cell with vacuum, 6 steps): 7.7 min on 16 vCPUs (AMD EPYC).", "r²SCAN+rVV10 single point (18 atoms, 66 k-points, cell with vacuum): 2.5 min on 16 vCPUs (AMD EPYC).", "Together these used 5.9 vCPU-hours.", "These runs were for 4 cuts of its faces together."]}}